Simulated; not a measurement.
{"formula": "SrLaGaS4", "space_group": "P2_1/m", "property": "effective masses", "method": {"name": "r²SCAN+rVV10 without spin–orbit coupling or phonons, as the bare bands' conductivity masses, averaged over each edge's carriers at 300 K", "program": "The DFT code and BoltzTraP2 26.3.1", "known_error": "In our tests against HSE06 with spin–orbit coupling, r²SCAN's mean masses were 8% off for the electrons of 12 semiconductors and 13% off for the holes of nine, which were mostly too light."}, "notes": ["A carrier's mass is the harmonic mean over directions.", "The distance to the next band is the least at one k-point, among the states within 0.1 eV of the edge.", "Coordinates of k are in the reciprocal axes of the conventional cell.", "The remaining notes are on the crystal's structure and ground state.", "The gap in r²SCAN+rVV10 is typically 20 to 30% too narrow, by our tests."], "structure": {"cell": {"a": 6.627, "b": 6.608, "c": 8.152, "beta": 107.62}, "sites": [["Sr", "2e", 0.241, 0.25, 0.4357], ["La", "2e", 0.273, 0.25, 0.9439], ["Ga", "2e", 0.7305, 0.25, 0.8065], ["S", "2e", 0.9218, 0.25, 0.0881], ["S", "2e", 0.9278, 0.25, 0.6268], ["S", "4f", 0.5031, 0.008, 0.2466]], "relaxed_in": "r²SCAN+rVV10", "starting_structure": "a calculated one from the Alexandria database"}, "values": {"electron_mass_mₑ": 0.62, "electron_masses_by_direction_mₑ": {"at 10° from [10−1]": 0.52, "along b": 0.65, "at 22° from the normal to the bc plane": 0.73}, "electron_density_of_states_mass_mₑ": 0.62, "effective_density_of_conduction_states_at_300_K_per_cm3": 1.2e+19, "conduction_bottom_at": "zone-boundary point k = (0.5, 0, 0)", "distance_to_the_next_conduction_band_eV": 1.03, "hole_mass_mₑ": 0.68, "hole_masses_by_direction_mₑ": {"along b": 0.26, "at 6° from a": 2.5, "at 6° from the normal to the ab plane": 5.5}, "hole_density_of_states_mass_mₑ": 1.3, "effective_density_of_valence_states_at_300_K_per_cm3": 3.9e+19, "valence_top_at": "Γ", "distance_to_the_next_valence_band_eV": 0.29}, "ground_state": {"method": "r²SCAN+rVV10", "program": "dft", "energy_above_hull_meV_per_atom": 44, "magnetic_order": "none"}, "run_times": {"this_property": ["r²SCAN+rVV10 single point with band energies, 6 runs (14 atoms, 30 k-points): from 10 s (bands at 53 k-points) to 31 s (bands at 320 k-points) on 16 vCPUs (AMD EPYC), summing to 1.9 min.", "BoltzTraP2, band interpolation and Boltzmann transport (14 atoms, 3 bands, 724 irreducible k-points): 20 s on 4 vCPUs (Intel Xeon).", "Together these used 32 vCPU-minutes."]}}